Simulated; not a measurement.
{"formula": "Ca2ZnMoN4", "space_group": "Pmn2_1", "property": "elastic stiffness", "method": {"name": "r²SCAN, from the stresses under strains of about 1% with the atoms relaxed, at 0 K", "program": "dft", "known_error": "In our tests of r²SCAN on semiconductors and insulators without moments, the bulk modulus was typically 6% from the measured one (167 crystals), and the shear modulus 4%, mostly too high (57)."}, "notes": ["The constants are the independent ones, in Voigt's notation, with x along a and y in the plane of a and b.", "The remaining notes are on the crystal's structure and ground state.", "The gap in r²SCAN is typically 20 to 30% too narrow, by our tests."], "values": {"bulk_modulus_GPa": null, "shear_modulus_GPa": null, "young_modulus_GPa": null, "poisson_ratio": null, "elastically_stable": false, "elastic_constants_GPa": {"C11": 165, "C12": 73.4, "C13": 73.2, "C22": 167, "C23": 100, "C33": 131, "C44": 52.0, "C55": 38.2, "C66": -8.7}, "density_g_per_cm3": 4.11}, "structure": {"cell": {"a": 6.979, "b": 6.316, "c": 5.451}, "sites": [["Ca", "4b", 0.2477, 0.1837, 0], ["Zn", "2a", 0, 0.3357, 0.4855], ["Mo", "2a", 0, 0.661, 0.9794], ["N", "2a", 0, 0.3984, 0.1231], ["N", "2a", 0, 0.6223, 0.6465], ["N", "4b", 0.2296, 0.8106, 0.0518]], "relaxed_in": "r²SCAN", "starting_structure": "a calculated one from the Alexandria database"}, "ground_state": {"method": "r²SCAN", "program": "dft", "energy_above_hull_meV_per_atom": 41, "magnetic_order": "none"}, "notes_on_the_results": {"notes": ["The crystal is mechanically unstable, and has no moduli: the strain ε₆ lowers its energy."]}, "run_times": {"this_property": ["r²SCAN relaxation in a fixed cell for the elastic constants, 7 runs (16 atoms, 72 k-points): from 9 s (1 step) to 21 s (6 steps) on 16 vCPUs (AMD EPYC), summing to 2.0 min."]}}